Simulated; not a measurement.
{"conductor": "Al3Sc (L12)", "grain_boundary": "asymmetric 48.6° boundary (2 -5 0)/(-14 -1 8) (Σ87)", "series": ["Asymmetric high-angle grain boundaries in Al3Sc (L12)", "The asymmetric 48.6° boundary (2 -5 0)/(-14 -1 8) (Σ87) in cubic conductors"], "method_of_the_energies": "Plane-wave PAW DFT in our DFT code, at 0 K, without vibrations or spin–orbit coupling. The periodic cell has 504 atoms, and two boundaries about 16 Å apart, which an inversion makes alike. r²SCAN relaxed its atoms (to 0.015 eV/Å, on a coarser mesh, and without the program's test for saddles) and its third vector. The energies are single points on a mesh of 8 k-points in the whole zone, in a single layer along the normal, with a Gaussian smearing of 0.15 eV extrapolated to none, and with the search for lower electronic states on. Those in PBEsol and RPBE are on r²SCAN's structures, scaled evenly to each method's own bulk volume. The plane waves fade out smoothly around 450 eV in r²SCAN, 450 eV in PBEsol and 450 eV in RPBE. The boundary's energy is the excess over the perfect crystal, on the same k-points in the plane, so that much of their error cancels.", "method_of_the_resistance": "Landauer transmission at zero bias between two semi-infinite perfect crystals, from plane-wave PAW DFT in our DFT code, in r²SCAN, PBEsol and LAK (the meta-GGA of Lebeda, Aschebrock and Kümmel), all on one structure. The junction's potential comes from a slab of 734 atoms, with about 15 Å or more of each crystal, k-points that span 38 Å or more, a Gaussian smearing of 0.1 eV and no search for lower electronic states. Each crystal's potential comes from a bulk run of its own. The plane waves fade out smoothly around 330 eV in r²SCAN, 300 eV in PBEsol and 570 eV in LAK. The conductance per area, G, is averaged over the electrons' energies at 300 K, with the atoms at rest, and is summed over 26 inequivalent k-points in r²SCAN, on a fixed mesh of 8×6. With G₁ and G₂ the perfect crystals' ballistic conductances, the specific resistance is 1/G − (1/G₁ + 1/G₂)/2, a formula that takes the arriving electrons' directions to be randomised. 1 fΩ m² is 10⁻¹⁵ Ω m². The junction is one boundary of the periodic cell, cut midway to the next on each side, and not relaxed again. The program's second, refined self-consistent run was left out.", "structure_found_by": "Learned potentials only proposed the structures. 4 independent searches, and one more from their best, made 7,334 trials on the learned NEP89 and PET-MAD-XS, many with annealing, that varied the grains' slide and the boundary's number of atoms, and exchanged unlike atoms, at the crystal's own composition. The learned PET-MAD ranked the best, and another learned potential annealed the lowest again. r²SCAN relaxed 21 candidates, and this is the lowest that ended soundly, as the relaxation's mesh ranked them. No larger repeat was tried, and the search kept the boundary to a layer about 10 Å thick.", "tests": "These tests began from our usual meshes, which have a single layer of k-points along the normal. We tested one randomly drawn high-angle boundary in each of nine conductors, in r²SCAN. Grains about 1.7 times as thick changed the energy by at most 3%. Outside MoSi2, they changed the resistance by 4% in Cu and by under 2% in the rest. In six, 18 Å of each crystal in place of 11, and a finer sum over k-points, each changed the resistance by under 1%. MoSi2's changed by 7% with a longer slab and by 2% with a finer sum. Searches twice as long, from other seeds, changed the energy by at most 1.9% for eight boundaries in elemental metals and eight in compounds, but two of their resistances by 5 and 9%. For one boundary each in CoAl, RhAl, IrAl, NiSi and NiSi2, 22 Å of each crystal in place of 15 changed the resistance by at most 0.4%, though a crystal's potential had strayed by up to 0.5 eV. On 15 ordered grain boundaries in 11 conductors, 25 Å of each crystal in the slab changed the resistance by at most 0.5%. As a second code, SIESTA with TBtrans repeated 21 of our smaller general boundaries and faults in PBEsol, on the same structures and by the same formula. Of those, 9 had guests, and all were drawn at random. Our DFT code's whole resistance differed from SIESTA's by a median 0.9%, and by at most 19%.", "lab_check": "We found no usable measurement of the resistance of a boundary or fault in such a compound. On elemental metals' clean boundaries this method missed its lab check, as in earlier studies, since real polycrystals resisted up to several times as much. These energies haven't been compared with measurements.", "geometry": {"chosen": "At random, from the boundaries with unlike planes on the two sides that fit a small periodic cell, are turned by over 15° and lie over 10° from a symmetric one, leaving out those near Σ3 to Σ11. It stands for a general boundary, but isn't a draw from a real film's.", "lower grain": {"plane": "(2 -5 0)", "along_x": "[0 0 -1]"}, "upper grain": {"plane": "(-14 -1 8)", "along_x": "[-1 -2 -2]"}, "disorientation_deg": 48.6, "that_smallest_equivalent_rotation's_axis_from_the_boundary's_normal_deg": 45, "sigma": 87, "largest_strain_of_either_grain_in_the_plane_percent": 0.0, "r²SCAN_lattice_constants_A": [4.087, 4.087, 4.087]}, "energy_J_m2": {"r²SCAN": 1.21, "PBEsol": 1.2, "RPBE": 1.02}, "resistance": {"r²SCAN": {"specific_resistance_fOhm_m2": 1.88, "conductance_per_fOhm_m2": 0.2767, "perfect_crystal's_ballistic_conductance_per_fOhm_m2": 0.577, "percent_of_channels_reflected": 52.1, "percent_that_must_reflect_for_want_of_a_channel_at_the_same_wavevector_of_this_cell": 5.0, "change_in_the_resistance_on_every_other_k_point_percent": -0.5}, "PBEsol": {"specific_resistance_fOhm_m2": 1.85, "conductance_per_fOhm_m2": 0.2795, "perfect_crystal's_ballistic_conductance_per_fOhm_m2": {"lower grain": 0.581, "upper grain": 0.579}, "percent_of_channels_reflected": {"lower grain": 51.9, "upper grain": 51.7}, "percent_that_must_reflect_for_want_of_a_channel_at_the_same_wavevector_of_this_cell": {"lower grain": 5.0, "upper grain": 5.0}, "change_in_the_resistance_on_every_other_k_point_percent": -0.5}, "LAK": {"specific_resistance_fOhm_m2": 1.91, "conductance_per_fOhm_m2": 0.2744, "perfect_crystal's_ballistic_conductance_per_fOhm_m2": 0.576, "percent_of_channels_reflected": 52.3, "percent_that_must_reflect_for_want_of_a_channel_at_the_same_wavevector_of_this_cell": 5.0, "change_in_the_resistance_on_every_other_k_point_percent": -0.6}}, "its_range_across_methods_as_percent_of_their_mean": 2.9, "resistivity_that_one_such_boundary_across_a_line_every_10_nm_would_add_uOhm_cm": {"r²SCAN": 18.8, "PBEsol": 18.5, "LAK": 19.1}, "resistance_over_that_of_a_wall_that_scatters_every_electron_at_random": {"r²SCAN": 1.1, "PBEsol": 1.1, "LAK": 1.1}, "copper_by_the_same_methods": {"of": "the same boundary", "specific_resistance_fOhm_m2": {"r²SCAN": 0.212, "PBEsol": 0.211, "LAK": 0.219}, "this_one's_over_that": {"r²SCAN": 8.9, "PBEsol": 8.8, "LAK": 8.7}}, "another_form_of_this_boundary": {"about": "In r²SCAN, the highest form on which one of the searches ended, as the relaxation's mesh ranked them.", "energy_J_m2": 1.24, "specific_resistance_fOhm_m2": 1.94}, "the_boundary": {"about": "In r²SCAN, against the perfect crystal with as many atoms. An atom is disturbed if its dozen or so nearest neighbours lie, as a root mean square, over 0.29 Å from their places on either side, where one of the wrong element counts as missing.", "repeat's_area_A2": 269.8, "excess_volume_A3_per_A2": 0.48, "disturbed_atoms_per_nm2": 32.6, "thickness_of_their_layer_A": 8.3, "change_in_pairs_within_3.49_A_per_nm2": {"Al–Al": -10.0, "Al–Sc": -10.7, "Sc–Sc": 3.0}, "shortest_distances_A": {"Al–Al": {"here": 2.52, "in_the_bulk": 2.89}, "Al–Sc": {"here": 2.67, "in_the_bulk": 2.89}, "Sc–Sc": {"here": 3.08, "in_the_bulk": 4.09}}, "roomiest_hole's_distance_to_its_atoms_A": {"here": 2.35, "in_the_bulk": 2.04}}, "structure": {"repeat_in_the_plane_A": [[12.2598, 0.0, 0.0], [0.0, 22.0071, 0.0]], "lower_crystal": {"fills_the_heights_below_A": -0.19, "vectors_A": [[-4.0866, 0.0, 0.0], [0.0, -22.0071, 0.0], [0.0, -9.1064, 0.7589]], "atoms_A": [["Sc", 8.173, 11.004, 0.0], ["Al", 6.13, 11.762, -1.897], ["Al", 6.13, 12.901, 0.759], ["Al", 8.173, 13.66, -1.138]]}, "atoms_between_A": [["Al", 2.035, -0.002, -0.011], ["Sc", 8.169, 11.003, -0.008], ["Al", 6.13, 0.0, 0.0], ["Sc", 0.0, 11.004, 0.0], ["Sc", 4.09, 11.004, 0.008], ["Al", 10.225, 0.002, 0.011], ["Al", 8.175, 17.449, 0.332], ["Al", -0.001, 17.452, 0.339], ["Al", 4.088, 17.451, 0.352], ["Al", 6.128, 6.453, 0.415], ["Al", 10.209, 6.452, 0.418], ["Al", 2.045, 6.451, 0.425], ["Al", 10.216, 12.891, 0.732], ["Al", 6.128, 12.89, 0.741], ["Al", 2.048, 12.889, 0.751], ["Sc", 8.177, 1.897, 0.776], ["Sc", 4.078, 1.899, 0.779], ["Sc", 0.002, 1.904, 0.787], ["Al", 6.123, 19.348, 1.111], ["Al", 10.222, 19.358, 1.119], ["Al", 2.042, 19.356, 1.125], ["Al", 8.167, 8.353, 1.174], ["Al", -0.006, 8.35, 1.175], ["Al", 4.093, 8.359, 1.189], ["Sc", 8.167, 14.78, 1.464], ["Sc", 4.089, 14.781, 1.47], ["Sc", 0.008, 14.789, 1.47], ["Al", 10.21, 3.8, 1.538], ["Al", 6.126, 3.798, 1.542], ["Al", 2.043, 3.794, 1.583], ["Al", 8.186, 21.253, 1.889], ["Al", 4.079, 21.251, 1.904], ["Al", 10.211, 10.247, 1.915], ["Al", -0.003, 21.251, 1.916], ["Al", 6.126, 10.252, 1.927], ["Al", 2.052, 10.242, 1.931], ["Al", 10.217, 16.687, 2.219], ["Al", 6.123, 16.696, 2.225], ["Al", 2.048, 16.688, 2.242], ["Sc", 0.007, 5.704, 2.307], ["Sc", 8.151, 5.694, 2.316], ["Sc", 4.09, 5.707, 2.326], ["Al", 8.168, 12.128, 2.64], ["Al", 2.035, 1.103, 2.653], ["Al", 0.01, 12.13, 2.653], ["Al", 6.12, 1.136, 2.673], ["Al", 4.089, 12.137, 2.682], ["Al", 10.235, 1.138, 2.689], ["Sc", 8.183, 18.602, 2.987], ["Sc", 0.01, 18.586, 3.001], ["Sc", 4.064, 18.595, 3.033], ["Al", 10.212, 7.574, 3.095], ["Al", 6.12, 7.597, 3.101], ["Al", 2.053, 7.587, 3.115], ["Al", 10.218, 14.023, 3.352], ["Al", 6.12, 14.011, 3.393], ["Al", 2.059, 14.029, 3.398], ["Al", 8.157, 3.029, 3.424], ["Al", 4.116, 3.049, 3.466], ["Al", 12.222, 3.063, 3.496], ["Al", 6.117, 20.505, 3.737], ["Al", 2.023, 20.485, 3.811], ["Sc", -0.002, 9.473, 3.828], ["Al", 10.249, 20.497, 3.831], ["Sc", 8.162, 9.489, 3.837], ["Sc", 4.094, 9.486, 3.863], ["Al", 4.088, 15.9, 4.079], ["Al", 8.166, 15.927, 4.091], ["Al", 0.012, 15.935, 4.109], ["Al", 10.234, 4.888, 4.182], ["Al", 6.078, 4.93, 4.243], ["Al", 2.051, 4.974, 4.265], ["Sc", 8.214, 0.396, 4.551], ["Al", 10.224, 11.377, 4.573], ["Al", 2.054, 11.371, 4.606], ["Al", 6.122, 11.38, 4.607], ["Sc", 4.038, 0.382, 4.609], ["Sc", 0.006, 0.415, 4.629], ["Al", 6.139, 17.88, 4.85], ["Al", 10.219, 17.847, 4.858], ["Al", 8.125, 6.843, 4.985], ["Al", 2.016, 17.886, 4.999], ["Al", 0.016, 6.788, 5.023], ["Al", 2.045, 2.401, 5.04], ["Al", 4.107, 6.825, 5.077], ["Sc", 8.168, 13.275, 5.26], ["Sc", 0.001, 13.307, 5.266], ["Al", 6.091, 2.254, 5.336], ["Sc", 4.116, 13.273, 5.401], ["Al", 10.213, 2.281, 5.403], ["Al", 8.154, 19.767, 5.624], ["Al", 10.215, 8.742, 5.729], ["Al", 2.053, 8.733, 5.775], ["Al", -0.007, 19.737, 5.777], ["Al", 4.065, 19.74, 5.799], ["Al", 6.14, 8.747, 5.825], ["Al", 10.192, 15.163, 5.928], ["Sc", 8.092, 4.179, 6.025], ["Al", 6.186, 15.139, 6.032], ["Al", 2.056, 15.182, 6.061], ["Al", 6.186, 21.542, 6.275], ["Sc", 4.038, 4.093, 6.31], ["Sc", 0.151, 4.053, 6.399], ["Al", 1.986, 21.355, 6.5], ["Al", 8.14, 10.683, 6.508], ["Al", 12.244, 10.602, 6.51], ["Al", 10.181, 6.054, 6.585], ["Sc", 4.184, 16.982, 6.59], ["Al", 4.119, 10.637, 6.623], ["Sc", 8.122, 17.133, 6.657], ["Al", 10.274, 21.691, 6.666], ["Sc", 12.206, 16.986, 6.724], ["Al", 2.076, 6.212, 6.788], ["Al", 6.137, 6.075, 6.977], ["Al", 1.926, 12.512, 7.14], ["Al", 10.233, 12.592, 7.175], ["Al", 7.96, 1.559, 7.2], ["Al", 10.112, 19.116, 7.416], ["Al", 2.336, 1.801, 7.478], ["Al", 6.191, 12.519, 7.578], ["Sc", 8.268, 7.945, 7.704], ["Sc", 12.079, 7.833, 7.811], ["Sc", 4.216, 8.002, 7.841], ["Al", 8.185, 14.403, 7.894], ["Al", 9.986, 3.379, 7.894], ["Al", 5.836, 18.966, 7.966], ["Al", 4.119, 14.491, 8.01], ["Al", 11.958, 1.388, 8.048], ["Sc", 1.98, 18.872, 8.065], ["Al", 0.091, 14.383, 8.095], ["Al", 6.319, 3.56, 8.17], ["Al", 10.166, 10.149, 8.202], ["Al", 2.026, 9.799, 8.254], ["Sc", 4.314, 21.677, 8.257], ["Sc", 7.975, 20.908, 8.317], ["Al", 10.097, 16.149, 8.386], ["Al", 2.23, 4.476, 8.657], ["Al", 6.367, 16.282, 8.669], ["Al", 10.013, 5.939, 9.124], ["Al", 7.552, 10.535, 9.14], ["Al", 1.66, 21.473, 9.207], ["Al", 3.835, 16.899, 9.233], ["Sc", 3.5, 12.012, 9.279], ["Al", 4.295, 2.501, 9.295], ["Al", 11.528, 18.222, 9.313], ["Al", 9.402, 1.147, 9.316], ["Sc", 0.164, 11.633, 9.355], ["Al", 11.955, 4.106, 9.515], ["Al", 7.357, 5.648, 9.521], ["Al", 1.151, 16.419, 9.558], ["Al", 10.249, 13.725, 9.632], ["Al", 2.199, 7.17, 9.725], ["Sc", 8.498, 18.127, 9.845], ["Al", 6.512, 0.854, 9.908], ["Sc", 11.19, 21.033, 9.94], ["Al", 5.132, 9.974, 10.083], ["Al", 3.769, 19.571, 10.089], ["Al", 9.995, 8.501, 10.126], ["Al", 7.607, 13.156, 10.233], ["Sc", 1.661, 2.144, 10.299], ["Sc", 4.465, 5.258, 10.321], ["Al", 9.222, 3.694, 10.45], ["Al", 3.134, 14.613, 10.547], ["Al", 12.003, 6.779, 10.704], ["Sc", 7.155, 8.221, 10.854], ["Al", 10.498, 16.201, 10.875], ["Al", 2.313, 9.798, 10.902], ["Al", 5.787, 17.652, 10.904], ["Al", 1.092, 19.263, 10.907], ["Al", 3.768, 0.261, 11.018], ["Al", 8.603, 20.72, 11.061], ["Sc", 9.771, 11.281, 11.092], ["Al", 6.527, 3.34, 11.095], ["Al", 11.26, 1.786, 11.185], ["Al", 5.134, 12.86, 11.339], ["Sc", 0.305, 14.283, 11.347], ["Al", 1.736, 4.875, 11.405], ["Al", 7.757, 15.783, 11.466], ["Al", 4.355, 7.864, 11.528], ["Al", 9.198, 6.328, 11.672], ["Sc", 5.866, 20.419, 11.737], ["Al", 11.964, 9.435, 11.768], ["Sc", 3.02, 17.323, 11.775], ["Al", 10.553, 18.85, 11.826], ["Al", 1.0, 21.88, 11.95], ["Al", 7.105, 10.88, 11.988], ["Al", 2.341, 12.379, 12.005], ["Sc", 8.527, 1.421, 12.068], ["Al", 3.781, 2.965, 12.09], ["Al", 9.84, 13.916, 12.324], ["Sc", 11.287, 4.459, 12.355], ["Al", 6.464, 5.959, 12.366], ["Al", 5.103, 15.442, 12.421], ["Al", 0.306, 16.948, 12.513], ["Al", 7.826, 18.474, 12.65], ["Sc", 1.72, 7.513, 12.654], ["Al", 9.188, 9.016, 12.753], ["Al", 3.108, 20.017, 12.775], ["Al", 10.58, 21.505, 12.837], ["Sc", 4.395, 10.501, 12.866], ["Al", 5.805, 1.061, 12.87], ["Al", 11.916, 11.994, 12.911], ["Al", 1.043, 2.561, 13.076], ["Sc", 7.144, 13.533, 13.174], ["Al", 8.537, 4.071, 13.204], ["Al", 3.772, 5.599, 13.253], ["Al", 2.364, 15.038, 13.288], ["Al", 11.25, 7.137, 13.469], ["Sc", 9.837, 16.582, 13.516], ["Al", 5.115, 18.107, 13.565], ["Al", 6.453, 8.606, 13.613], ["Sc", 0.356, 19.6, 13.668], ["Al", 7.835, 21.145, 13.721], ["Al", 1.687, 10.144, 13.762], ["Sc", 3.09, 0.681, 13.811], ["Al", 9.178, 11.644, 13.892], ["Al", 10.575, 2.174, 13.961], ["Sc", 5.813, 3.707, 14.022], ["Al", 4.414, 13.171, 14.043], ["Al", 11.899, 14.67, 14.167], ["Al", 1.036, 5.222, 14.232], ["Al", 7.111, 16.198, 14.306], ["Sc", 8.513, 6.723, 14.367], ["Al", 2.378, 17.72, 14.467], ["Al", 3.759, 8.251, 14.494], ["Al", 9.872, 19.248, 14.552], ["Al", 5.134, 20.783, 14.602], ["Sc", 11.232, 9.765, 14.644], ["Al", 0.356, 0.28, 14.727], ["Al", 6.454, 11.268, 14.798], ["Al", 7.838, 1.803, 14.826], ["Sc", 1.689, 12.782, 14.881], ["Al", 3.089, 3.332, 14.942], ["Al", 9.16, 14.301, 15.094], ["Al", 10.572, 4.838, 15.136], ["Al", 5.795, 6.346, 15.232], ["Sc", 4.402, 15.826, 15.235], ["Al", 11.914, 17.336, 15.332], ["Al", 1.019, 7.872, 15.403], ["Sc", 7.144, 18.854, 15.431], ["Al", 2.399, 20.391, 15.523], ["Al", 8.503, 9.372, 15.545], ["Sc", 9.875, 21.907, 15.623], ["Al", 3.741, 10.907, 15.666], ["Al", 5.125, 1.429, 15.709], ["Al", 11.225, 12.41, 15.792], ["Sc", 0.364, 2.942, 15.864], ["Al", 6.442, 13.917, 15.973], ["Al", 7.844, 4.459, 15.994], ["Al", 1.684, 15.429, 16.089], ["Sc", 3.074, 5.979, 16.115], ["Al", 9.167, 16.957, 16.241], ["Al", 10.563, 7.481, 16.284], ["Al", 4.427, 18.486, 16.326], ["Al", 11.918, 20.005, 16.419], ["Sc", 5.788, 9.001, 16.419]], "upper_crystal": {"fills_the_heights_above_A": 16.482, "vectors_A": [[-12.2598, 0.0, 0.0], [0.0, -22.0071, 0.0], [2.7244, 3.0355, 0.253]], "atoms_A": [["Sc", 1.701, -3.899, 17.177], ["Al", -1.023, -4.279, 18.063], ["Al", -0.342, -2.002, 16.419], ["Al", -0.342, -4.658, 15.28]]}}, "run_times": ["r²SCAN relaxation of the bulk, in our DFT code (4 atoms): 6 s on 16 vCPUs (AMD EPYC).", "search for the boundary's low forms, on the learned potentials NEP89, PET-MAD-XS and PET-MAD, 5 runs: 11,619 to 11,759 s each on 32 vCPUs (AMD EPYC, Intel Xeon).", "anneals by molecular dynamics, and relaxations with a learned potential, and not DFT, 3 runs (480 to 504 atoms): 634 to 1,063 s each on one shared H100.", "r²SCAN relaxation of a form of the boundary, in our DFT code, 21 runs (472 to 504 atoms): 15 to 25 s each on one H100.", "r²SCAN single points of the grains' perfect crystals, in our DFT code (4 atoms): 8 s on one H100.", "r²SCAN single point of the bicrystal, in our DFT code, 2 runs (492 to 504 atoms): 75 to 91 s each on one H100.", "r²SCAN single points of the grains' perfect crystals, in our DFT code (4 atoms): 46 s on 16 vCPUs (AMD EPYC).", "PBEsol relaxation of the bulk, in our DFT code (4 atoms): 6 s on 16 vCPUs (AMD EPYC).", "PBEsol single point of the bicrystal, in our DFT code (504 atoms): 44 s on one H100.", "PBEsol single points of the grains' perfect crystals, in our DFT code (4 atoms): 32 s on 16 vCPUs (Intel Xeon 6975P-C).", "RPBE relaxation of the bulk, in our DFT code (4 atoms): 6 s on 16 vCPUs (AMD EPYC).", "RPBE single point of the bicrystal, in our DFT code (504 atoms): 56 s on one H100.", "RPBE single points of the grains' perfect crystals, in our DFT code (4 atoms): 38 s on 16 vCPUs (AMD EPYC).", "r²SCAN transmission in our DFT code, 2 runs (728 to 734 atoms): 650 to 680 s each on one H100.", "PBEsol transmission in our DFT code (734 atoms): 679 s on one H100.", "LAK transmission in our DFT code (734 atoms): 2,458 s on one H100."]}